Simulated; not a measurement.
{"formula": "RbK3(SO4)2", "space_group": "P-3m1", "property": "effective masses", "method": {"name": "r²SCAN without spin–orbit coupling or phonons, as the bare bands' conductivity masses, averaged over each edge's carriers at 300 K", "program": "The DFT code and BoltzTraP2 26.3.1", "known_error": "We have no test on bands as narrow as its holes', whose masses depend strongly on the functional, and whose real carriers often hop as small polarons, while in our tests the electrons' masses of 12 semiconductors were 8% off HSE06's."}, "notes": ["A carrier's mass is the harmonic mean over directions.", "The distance to the next band is the least at one k-point, among the states within 0.1 eV of the edge.", "The remaining notes are on the crystal's structure and ground state.", "The gap in r²SCAN is typically 20 to 30% too narrow, by our tests."], "values": {"electron_mass_mₑ": 0.66, "electron_masses_by_direction_mₑ": {"in the ab plane": 0.66, "along c": 0.65}, "electron_density_of_states_mass_mₑ": 0.65, "effective_density_of_conduction_states_at_300_K_per_cm3": 1.3e+19, "conduction_bottom_at": "Γ", "distance_to_the_next_conduction_band_eV": 2.12, "hole_mass_mₑ": 11, "hole_masses_by_direction_mₑ": {"in the ab plane": 9.4, "along c": 18}, "hole_density_of_states_mass_mₑ": 13, "effective_density_of_valence_states_at_300_K_per_cm3": 1.2e+21, "valence_top_at": "Γ", "distance_to_the_next_valence_band_eV": 0.0}, "structure": {"cell": {"a": 5.783, "c": 8.406}, "sites": [["Rb", "1a", 0, 0, 0], ["K", "1b", 0, 0, 0.5], ["K", "2d", "1/3", "2/3", 0.2298], ["S", "2d", "1/3", "2/3", 0.7041], ["O", "2d", "1/3", "2/3", 0.5294], ["O", "6i", 0.1936, 0.8064, 0.765]], "relaxed_in": "r²SCAN", "starting_structure": "a calculated one, made by putting other elements into a structure from the Materials Project or the Crystallography Open Database and relaxing it with the learned potential PET-OMat"}, "ground_state": {"method": "r²SCAN", "program": "dft", "energy_above_hull_meV_per_atom": 49, "magnetic_order": "none"}, "notes_on_the_results": {"notes": ["Two bands meet at the valence top, to within 5 meV."]}, "run_times": {"this_property": ["r²SCAN single point with band energies, 2 runs (14 atoms, 48 k-points): 19 s (bands at 31 k-points) and 25 s (bands at 37 k-points) on 4 vCPUs (Intel Xeon).", "r²SCAN single point with band energies, 3 runs (14 atoms, 48 k-points): from 12 s to 23 s (both of those: bands at 320 k-points) on 16 vCPUs (Intel Xeon), summing to 50 s.", "BoltzTraP2, band interpolation and Boltzmann transport (14 atoms, 7 bands, 130 irreducible k-points): 5 s on 4 vCPUs (AMD EPYC).", "Together these used 17 vCPU-minutes."]}}